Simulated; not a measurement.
{"formula": "Cu2FeBr4", "space_group": "I-42m", "property": "relaxed structure and formation energy", "method": {"name": "r²SCAN+U+rVV10 (U = 2.5 eV on Fe)", "program": "dft", "known_error": "On oxides and halides with a U in our tests, it missed measured formation enthalpies by 0.03 eV per atom and volumes by 2% on average. Its competing phases and elements may have used any of our builds. Put on one zero, their energies agreed within 0.13 meV per atom in nine of ten, but about one magnetic run in fifty ended in another state."}, "notes": ["A learned potential took the relaxation's first steps, and DFT finished it. No distortion of lower symmetry was looked for, except any that an order of spins or orbitals brings, so the crystal may be unstable against one.", "The hull is built from a list of measured and predicted phases of these elements, in the same method. Most of those were relaxed by a learned potential and then loosely by DFT, which in a few left the potential's cell as it was.", "The energies of the metals with a U, and of O₂, F₂ and Cl₂, each have a shift that is fitted to measured formation enthalpies.", "The formation energy is relative to fcc Cu, Fe's fitted energy and solid Br₂.", "Our list of phases has no other structure of this formula, so none was compared.", "r²SCAN binds monovalent Cu in halides too weakly against divalent Cu and the metal, by 0.3 to 0.5 eV for each Cu atom in our tests against measurement. So it makes the real CuCl, CuBr and CuI unstable, and halides with less Cu too stable.", "In our tests on five chlorides and bromides, the gap in r²SCAN with a U was up to 1.5 eV too narrow.", "r²SCAN+U+rVV10 can choose the wrong magnetic order, or give one to a crystal that really has none."], "caution": "Some of these results are doubtful; see the notes after them.", "values": {"formation_energy_eV_per_atom": -0.472, "energy_above_hull_meV_per_atom": 90, "band_gap_eV": 1.58, "gap_is_direct": false, "least_direct_gap_eV": 1.59, "density_g_per_cm3": 4.78, "volume_Å3_per_atom": 24.94, "magnetic_order": "ferromagnetic", "kind_of_order_is_decided_in_this_method": false, "net_moment_μB_per_formula_unit": 4.0, "dimensions_of_bonding": 2, "is_polar": false, "nearest_neighbours_Å": {"Cu–Br": 2.47, "Fe–Br": 2.48}, "neighbours": {"Cu": "4 Br at 2.47 Å and 2 Fe at 2.82 Å [CuBr₄ tetrahedron]", "Fe": "4 Br at 2.48 Å and 4 Cu at 2.82 Å [FeBr₄ tetrahedron]", "Br": "2 Cu at 2.47 Å and 1 Fe at 2.48 Å"}, "shortest_distances_of_other_pairs_Å": {"Cu–Cu": 3.99}, "lowest_mixture_of_other_formulas": [{"formula": "Cu3Br4", "space_group": "P-43m", "share_of_atoms": 0.5, "formation_energy_eV_per_atom": -0.405, "structure_is_from": "OQMD"}, {"formula": "FeBr2", "space_group": "P-3m1", "share_of_atoms": 0.429, "formation_energy_eV_per_atom": -0.838, "structure_is_from": "the Materials Project"}, {"formula": "Cu", "share_of_atoms": 0.071}], "energy_above_that_mixture_meV_per_atom": 90}, "structure": {"cell": {"a": 5.642, "c": 10.969}, "sites": [["Cu", "4c", 0, 0.5, 0], ["Fe", "2a", 0, 0, 0], ["Br", "8i", 0.2529, 0.2529, 0.132]], "relaxed_in": "r²SCAN+U+rVV10 (U = 2.5 eV on Fe)", "before_relaxation": {"source": "a calculated one from the Alexandria database", "space_group": "I-42m", "cell": {"a": 5.632, "c": 12.55}, "sites": [["Cu", "4c", 0, 0.5, 0], ["Fe", "2a", 0, 0, 0], ["Br", "8i", 0.2484, 0.2484, 0.1185]]}}, "notes_on_the_results": {"notes": ["Through its 4 Br, Cu shares edges with 2 Fe, and corners with 4 Cu (Cu–Br–Cu 108°). Through its 4 Br, Fe shares edges with 4 Cu.", "The strongest bonds, judged by their lengths, form layers, and the shortest contact between those is Br–Br at 3.83 Å.", "The magnetic order is undecided, since the lowest states are too close to rank with confidence.", "The gap depends on the order: in r²SCAN+U+rVV10 and on the same k-points, another state, with opposed spins and no net moment, has a gap that is 0.11 eV wider.", "Occupations of the d shells' natural orbitals, out of 1 for each spin, with U = 2.5 eV on Fe: Fe, majority 1.00 × 4, 0.99 and minority 0.98, 0.12 × 2, 0.09, 0.07.", "The electrons with a U may settle in several states, and this is the lowest that a search found in this cell.", "The band gap is indirect, from the zone-boundary point k = (0.5, 0.5, 0) to Γ. Both edges of the gap belong to the minority spin. The least direct gap within one spin lies at the zone-boundary point k = (0.5, 0.5, 0). Here k is in the reciprocal axes of the conventional cell."]}, "run_times": {"relaxation_and_ground_state": ["The learned potential PET-OMat, first guess at the structure, which DFT may not use (7 atoms): 14 s on 4 vCPUs (AMD EPYC).", "r²SCAN+U+rVV10 single point, 13 runs (spin-polarised): from 4 s (7 atoms, 32 k-points, light settings) to 14 s (14 atoms, 64 k-points, light settings) on 4 vCPUs, summing to 1.7 min.", "r²SCAN+U+rVV10 single point, 2 runs (spin-polarised, light settings): 16 s (14 atoms, 64 k-points) and 24 s (28 atoms, 16 k-points) on 16 vCPUs (Intel Xeon).", "r²SCAN+U+rVV10 search for the lowest filling of the orbitals, 2 runs (7 atoms, 16 k-points, spin-polarised, light settings): 7 to 21 s each on 4 vCPUs (AMD EPYC).", "r²SCAN+U+rVV10 relaxation, 2 runs (7 atoms, 75 k-points, spin-polarised): 8 s (2 steps) and 20 s (7 steps) on 4 vCPUs (AMD EPYC).", "r²SCAN+U+rVV10 relaxation, 5 runs (spin-polarised, 2 steps): from 7 s (7 atoms, 245 k-points) to 4.8 min (28 atoms, 128 k-points) on 16 vCPUs, summing to 6.7 min.", "r²SCAN+U+rVV10 single point (7 atoms, 32 k-points, light settings): 10 s on 4 vCPUs (AMD EPYC).", "r²SCAN+U+rVV10 single point with band energies, 2 runs (7 atoms, 8×8×8 k-mesh, spin-polarised): 7 s (bands at 38 k-points) and 39 s (bands at 13 k-points) on 16 vCPUs.", "Together these used 2.4 vCPU-hours."]}}